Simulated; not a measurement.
{"material": "amorphous SiO₂/largely crystalline HfO₂ with an oxide layer of 75% Sm and 25% Ga", "family": "dipole layers between amorphous silica and largely crystalline hafnia", "design": {"dopant": "Sm", "codopant": "Ga", "share": 25}, "added_cations_1e14_per_cm2": {"Ga": 1.81, "Sm": 5.44}, "method": "Learned potentials made this structure. NEP89 quenched the two films, and PET-MAD relaxed them, and then, with every mass set to 25 u, melted the middle of the stack at 5000 K, held it at 3200 K for 4.5 ps, cooled it to 1400 K in 9 ps and then to 100 K, and relaxed it. r²SCAN in our DFT code at 500 eV (PAW, Γ point, dipole correction) then relaxed it for up to 12 steps, towards 0.12 eV/Å. Atoms tagged 0 stayed where the potentials put them, and those tagged 2 moved as one body. The undoped stacks' and crystalline oxides' values were calculated beforehand in our DFT code, with the same PAW files. A threshold shift is the vacuum step of a blank, which is the same stack with a layer of HfO₂, less this stack's. The learned potential is poor for open 4f shells, so it melted Y in place of Sm, and only the DFT relaxation tells the two apart. There Sm is trivalent, with its 4f electrons held in the core, so their levels are left out of the gap.", "check_against_measurements": "This method missed its check: for six elements, differences between mean shifts were 0.32 V off, where 0.25 was allowed and predicting no change gives 0.44. That supports a large change's direction, and not its size. The other quantities are unchecked. No measured shift was compared for Ga. No measured shift was compared for Sm.", "limits": "There is no silicon channel, gate metal or fixed charge, and the layer was put at the interface by hand. The potentials have no explicit long-range electrostatics. PET-MAD's energies favour large dipoles more than r²SCAN's do, so it probably exaggerates differences between layers. The slab's free faces can set its gap. The melt's height is fixed by an assumed volume for each oxide, which the added thickness mostly repeats.", "note": "This is one small glass. Its step scatters from glass to glass by 0.6 to 1.2 V, depending on the layer, so only the mean of many is a prediction. A state's shares are as our DFT code divides it among the atoms, and another division would give other shares.", "caution": "Some of these results are doubtful; see the notes after them.", "zero_of_the_shifts": "The blank only adds HfO₂ to HfO₂, which should shift nothing, yet its vacuum step lies 0.26 ± 0.05 V from that of the stack with no layer, for an unknown cause. So the zero of these shifts is unsure by about that much, and those from the blank were mostly more negative than the measured ones.", "threshold_shift_of_all_cells_V": {"mean": -0.354, "standard_error": 0.072, "cells": 126, "mean_from_the_stack_with_no_layer": -0.102}, "r2SCAN": {"vacuum_step_hafnia_less_silica_eV": 0.378, "slab_gap_eV": 3.541, "highest_filled_state_shares": {"O": 0.95, "Si": 0.0, "Hf": 0.05, "Sm": 0.0, "Ga": 0.0}, "lowest_empty_state_shares": {"O": 0.67, "Si": 0.16, "Hf": 0.04, "Sm": 0.06, "Ga": 0.07}, "threshold_shift_V": -2.074, "largest_force_left_eV_per_angstrom": 0.124, "dopants": {"Ga": {"effective_coordination_number": 3.95, "oxygen_bond_angstrom": 1.846, "share_of_its_oxygens_on_Si": 0.14, "share_of_its_oxygens_on_Hf": 0.71}, "Sm": {"effective_coordination_number": 5.36, "oxygen_bond_angstrom": 2.31, "share_of_its_oxygens_on_Si": 0.22, "share_of_its_oxygens_on_Hf": 0.7}}, "Si_O_Si_bridges": 46, "oxygens_on_one_Si": 4, "O_O_bonds": 0}, "structure_from_the_learned_potentials": {"cell_angstrom": [10.5, 10.5, 29.0], "elements": "O O O O O Si Si O O O O O O O Si O O Si O O O Si Si Si Si O O Si O O O Si O Si O O O O O O O Si O O O Si O Si O O Si Si O O Si O Si O O Si Si O O O Si O Si O O Si O Si O O O O Hf Hf O Hf Hf O O O O O O O O Hf O O Hf Hf O Hf O Hf Hf O O O Hf O Hf Hf O Hf O Hf O O O O Hf O Hf Hf O Hf O Hf O Hf O O O O O O O O O O O O O O O Hf Hf Hf O O O Sm Sm O O O O O Sm Ga Sm Sm Ga O O O O O Sm O", "tags": "00010000110000011110000101110100111110010010011010111110110100111001111021121221221111122221212221111121122211212212122211121112221211222121211211111111111111111111", "positions_angstrom": [[8.595, 2.858, 5.143], [7.49, 2.323, 7.453], [4.572, 2.184, 7.737], [1.699, 5.661, 12.067], [8.938, 7.068, 8.394], [7.246, 3.088, 6.044], [4.482, 1.883, 6.148], [7.182, 4.684, 6.326], [8.717, 9.694, 18.454], [3.712, 0.501, 9.649], [0.291, 10.341, 7.807], [3.583, 8.041, 5.691], [9.866, 8.601, 6.101], [5.073, 6.066, 6.255], [10.054, 2.414, 5.745], [7.71, 5.618, 10.605], [0.773, 9.449, 12.636], [4.193, 1.99, 9.371], [1.258, 2.908, 12.594], [5.875, 2.416, 5.464], [7.478, 7.368, 6.293], [3.532, 6.531, 6.295], [8.811, 2.454, 8.375], [4.655, 8.119, 12.804], [6.568, 6.095, 6.83], [8.815, 3.756, 9.294], [2.166, 8.905, 10.335], [2.765, 2.824, 12.008], [2.935, 6.519, 7.816], [3.388, 5.254, 9.974], [10.207, 0.818, 5.407], [3.209, 9.513, 6.279], [3.99, 6.938, 11.885], [0.702, 8.887, 11.116], [1.392, 6.196, 15.555], [3.235, 1.551, 12.98], [8.967, 1.148, 9.283], [2.65, 5.409, 5.481], [6.499, 6.269, 8.451], [5.584, 2.351, 10.134], [4.184, 0.282, 5.903], [2.167, 3.931, 6.022], [0.914, 5.558, 9.497], [8.343, 9.506, 7.92], [10.048, 2.59, 7.355], [7.686, 6.747, 9.428], [3.018, 2.669, 10.375], [9.527, 10.202, 8.817], [7.694, 2.881, 11.491], [0.786, 3.398, 5.319], [3.288, 5.535, 11.574], [4.516, 0.595, 13.333], [10.09, 9.591, 10.184], [4.883, 8.83, 9.944], [0.435, 5.818, 11.023], [2.064, 4.099, 7.657], [3.444, 9.441, 9.458], [4.023, 9.659, 12.725], [1.741, 9.798, 5.683], [8.456, 4.181, 10.796], [8.673, 8.107, 7.125], [3.147, 9.31, 7.881], [0.052, 7.367, 11.222], [6.141, 8.461, 12.234], [6.294, 9.098, 10.741], [3.262, 2.797, 5.618], [2.335, 5.307, 8.727], [7.422, 8.182, 10.082], [6.83, 0.148, 10.77], [6.535, 1.692, 11.267], [9.202, 8.164, 15.632], [0.245, 10.005, 6.217], [4.006, 2.736, 23.79], [5.249, 2.721, 20.146], [4.546, 7.592, 14.275], [1.565, 2.735, 23.851], [9.505, 0.96, 19.581], [2.714, 4.485, 23.425], [9.214, 7.984, 21.836], [1.783, 9.691, 17.65], [0.126, 6.234, 22.326], [9.255, 9.74, 23.787], [5.495, 4.476, 18.19], [5.224, 6.204, 20.173], [10.315, 6.238, 20.222], [5.222, 9.794, 20.218], [5.358, 1.02, 18.152], [9.254, 2.739, 23.789], [6.813, 2.737, 23.844], [2.713, 0.984, 23.424], [6.494, 0.987, 22.026], [7.575, 4.497, 19.513], [7.96, 4.486, 23.418], [3.913, 4.504, 19.494], [1.565, 9.733, 23.85], [0.128, 2.736, 22.321], [9.217, 0.993, 21.833], [1.743, 6.212, 17.564], [3.829, 1.023, 19.565], [8.742, 6.197, 17.954], [2.871, 0.889, 17.663], [9.344, 1.347, 15.107], [2.713, 7.983, 23.427], [9.676, 6.267, 14.061], [8.574, 6.276, 15.909], [5.376, 6.237, 22.316], [6.49, 4.487, 22.027], [7.961, 7.986, 23.419], [2.738, 9.652, 19.534], [6.701, 2.808, 18.652], [3.966, 0.987, 21.839], [7.528, 7.869, 19.554], [6.814, 6.237, 23.842], [4.007, 9.739, 23.796], [9.558, 8.006, 19.57], [3.965, 7.991, 21.84], [3.893, 7.973, 19.738], [7.963, 0.987, 23.416], [1.242, 0.986, 22.035], [0.129, 9.734, 22.32], [3.689, 4.164, 12.365], [9.572, 4.505, 19.48], [2.782, 2.751, 19.581], [5.376, 2.736, 22.318], [8.849, 2.732, 18.061], [2.747, 6.363, 19.456], [10.398, 2.736, 20.144], [1.24, 4.487, 22.039], [1.567, 6.234, 23.857], [4.009, 6.237, 23.793], [10.398, 9.738, 20.268], [6.814, 9.737, 23.844], [0.536, 8.011, 18.097], [0.243, 0.698, 17.926], [9.211, 4.492, 21.834], [3.963, 4.49, 21.837], [9.255, 6.236, 23.798], [7.49, 1.054, 19.533], [1.242, 7.981, 22.038], [6.714, 9.695, 18.811], [5.375, 9.737, 22.321], [6.696, 6.196, 18.587], [6.812, 2.403, 16.484], [6.492, 7.988, 22.028], [0.427, 4.716, 18.005], [0.971, 1.132, 14.196], [5.085, 8.155, 16.191], [6.676, 9.814, 16.664], [9.075, 4.314, 15.515], [6.65, 6.548, 16.44], [3.028, 8.095, 17.174], [2.952, 4.592, 17.651], [0.513, 7.914, 14.395], [8.655, 2.699, 16.174], [0.507, 4.534, 14.265], [1.552, 2.762, 17.667], [5.755, 0.928, 16.322], [9.848, 4.689, 11.525], [5.387, 8.006, 18.346], [1.255, 2.795, 15.46], [0.981, 9.843, 15.63], [4.696, 0.404, 14.937], [9.261, 10.104, 16.425], [5.791, 1.393, 12.695]]}, "structure_after_r2SCAN": {"cell_angstrom": [10.5, 10.5, 29.0], "elements": "O O O O O Si Si O O O O O O O Si O O Si O O O Si Si Si Si O O Si O O O Si O Si O O O O O O O Si O O O Si O Si O O Si Si O O Si O Si O O Si Si O O O Si O Si O O Si O Si O O O O Hf Hf O Hf Hf O O O O O O O O Hf O O Hf Hf O Hf O Hf Hf O O O Hf O Hf Hf O Hf O Hf O O O O Hf O Hf Hf O Hf O Hf O Hf O O O O O O O O O O O O O O O Hf Hf Hf O O O Sm Sm O O O O O Sm Ga Sm Sm Ga O O O O O Sm O", "tags": "00010000110000011110000101110100111110010010011010111110110100111001111021121221221111122221212221111121122211212212122211121112221211222121211211111111111111111111", "positions_angstrom": [[8.595, 2.858, 5.143], [7.49, 2.323, 7.453], [4.572, 2.184, 7.737], [1.803, 5.754, 11.999], [8.938, 7.068, 8.394], [7.246, 3.088, 6.044], [4.482, 1.883, 6.148], [7.182, 4.684, 6.326], [9.108, 9.646, 18.284], [3.754, 0.493, 9.651], [0.291, 10.341, 7.807], [3.583, 8.041, 5.691], [9.866, 8.601, 6.101], [5.073, 6.066, 6.255], [10.054, 2.414, 5.745], [7.748, 5.572, 10.597], [0.976, 9.446, 12.504], [4.331, 1.947, 9.351], [1.459, 2.92, 12.35], [5.875, 2.416, 5.464], [7.478, 7.368, 6.293], [3.532, 6.531, 6.295], [8.811, 2.454, 8.375], [4.511, 8.259, 12.684], [6.568, 6.095, 6.83], [8.847, 3.78, 9.247], [2.225, 8.832, 10.245], [2.992, 2.898, 11.919], [2.935, 6.519, 7.816], [3.44, 5.262, 9.91], [10.207, 0.818, 5.407], [3.209, 9.513, 6.279], [4.076, 7.014, 11.717], [0.766, 8.866, 11.028], [1.882, 6.056, 15.45], [3.521, 1.72, 12.942], [8.96, 1.149, 9.279], [2.65, 5.409, 5.481], [6.499, 6.269, 8.451], [5.772, 2.235, 10.046], [4.184, 0.282, 5.903], [2.167, 3.931, 6.022], [0.934, 5.543, 9.493], [8.343, 9.506, 7.92], [10.048, 2.59, 7.355], [7.702, 6.71, 9.437], [3.255, 2.736, 10.31], [9.527, 10.202, 8.817], [7.846, 2.836, 11.442], [0.786, 3.398, 5.319], [3.371, 5.606, 11.486], [4.704, 0.643, 13.222], [10.126, 9.624, 10.173], [4.968, 8.837, 9.908], [0.477, 5.84, 11.025], [2.064, 4.099, 7.657], [3.51, 9.431, 9.442], [4.062, 9.842, 12.447], [1.741, 9.798, 5.683], [8.547, 4.166, 10.773], [8.673, 8.107, 7.125], [3.147, 9.31, 7.881], [0.069, 7.38, 11.104], [6.099, 8.485, 12.315], [6.344, 9.058, 10.787], [3.262, 2.797, 5.618], [2.335, 5.307, 8.727], [7.457, 8.105, 10.17], [6.968, 0.066, 10.776], [6.722, 1.635, 11.211], [9.658, 8.084, 15.474], [0.245, 10.005, 6.217], [4.494, 2.684, 23.519], [5.712, 2.673, 19.879], [4.001, 7.85, 14.116], [2.052, 2.683, 23.579], [9.887, 0.899, 19.371], [3.201, 4.433, 23.154], [9.701, 7.932, 21.565], [2.152, 9.647, 17.536], [0.613, 6.182, 22.055], [9.742, 9.688, 23.515], [5.904, 4.415, 17.894], [5.681, 6.158, 19.886], [10.74, 6.182, 19.941], [5.673, 9.714, 19.953], [5.78, 0.932, 17.912], [9.741, 2.687, 23.518], [7.3, 2.685, 23.572], [3.2, 0.932, 23.153], [6.981, 0.935, 21.754], [7.972, 4.42, 19.242], [8.447, 4.434, 23.146], [4.361, 4.432, 19.283], [2.052, 9.681, 23.578], [0.615, 2.684, 22.049], [9.704, 0.941, 21.561], [2.136, 6.138, 17.461], [4.27, 0.953, 19.357], [9.072, 6.056, 17.614], [3.305, 0.788, 17.48], [9.613, 1.336, 14.766], [3.2, 7.931, 23.155], [10.113, 6.276, 13.842], [8.923, 6.249, 15.604], [5.863, 6.185, 22.045], [6.977, 4.435, 21.755], [8.448, 7.934, 23.147], [3.165, 9.595, 19.377], [7.112, 2.752, 18.366], [4.453, 0.935, 21.567], [7.947, 7.766, 19.258], [7.301, 6.185, 23.571], [4.494, 9.687, 23.525], [9.962, 7.97, 19.363], [4.452, 7.939, 21.568], [4.316, 7.907, 19.464], [8.45, 0.935, 23.145], [1.729, 0.934, 21.763], [0.616, 9.682, 22.048], [3.827, 4.282, 12.307], [9.952, 4.467, 19.239], [3.245, 2.672, 19.421], [5.863, 2.684, 22.046], [9.238, 2.629, 17.73], [3.168, 6.285, 19.323], [10.832, 2.69, 19.829], [1.727, 4.435, 21.768], [2.054, 6.182, 23.586], [4.496, 6.185, 23.522], [10.862, 9.691, 20.002], [7.302, 9.685, 23.573], [0.911, 7.943, 17.88], [0.641, 0.603, 17.737], [9.698, 4.44, 21.562], [4.45, 4.439, 21.565], [9.742, 6.184, 23.526], [7.89, 1.014, 19.274], [1.729, 7.929, 21.766], [7.113, 9.62, 18.537], [5.862, 9.686, 22.049], [7.082, 6.124, 18.269], [7.117, 2.363, 16.181], [6.979, 7.936, 21.756], [0.777, 4.686, 17.75], [1.211, 1.025, 13.916], [5.389, 8.132, 15.866], [7.076, 9.779, 16.382], [9.338, 4.272, 15.2], [6.98, 6.523, 16.054], [3.419, 8.013, 17.101], [3.351, 4.534, 17.504], [1.144, 7.847, 14.311], [8.95, 2.663, 15.864], [0.899, 4.461, 14.152], [1.876, 2.666, 17.533], [6.096, 0.868, 16.092], [9.929, 4.675, 11.481], [5.81, 7.956, 18.037], [1.606, 2.654, 15.288], [1.403, 9.826, 15.482], [4.976, 0.251, 14.765], [9.598, 10.08, 16.189], [6.017, 1.404, 12.649]]}, "notes_on_the_results": {"known_limit": "Where our DFT code holds a lanthanide's 4f shell in the core, it uses pslibrary's PAW files with an added f projector. That projector was set by agreement with VASP, so a repeat in VASP isn't wholly independent. "}, "run_times": ["melt and quench of 2 cells with the learned potential PET-MAD, 64 runs (164 atoms): 3,313 to 5,301 s each on 4 vCPUs (AMD EPYC, Intel Xeon).", "r²SCAN relaxation in our DFT code, 128 runs (164 atoms): 157 to 1,051 s each on 16 vCPUs (AMD EPYC, Intel Xeon).", "HSE06 single point in our DFT code, 4 runs (164 atoms): 526 to 1,251 s each on 16 vCPUs (AMD EPYC, Intel Xeon)."]}